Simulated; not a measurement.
{"formula": "LiMg2In3", "space_group": "Cmmm", "property": "Bader charges", "method": {"name": "r²SCAN, with Bader's analysis of the density", "program": "our DFT code", "known_error": "In our tests on over 100 crystals, our DFT code's and VASP's mean charges of an element differed by 0.01 e in the median, and by about 0.3 e at most, in perchlorates, where our DFT code's match a calculation with all the electrons."}, "notes": ["Sites are numbered by element in the order of the structure's list, and are given only where an element's atoms differ by 0.05 e or more.", "A Bader charge is not an oxidation state: in a salt it's usually smaller, and in an alloy it also counts how the atoms share the space.", "Our own script averages the atoms' charges, and gives any maximum of the density on a bond between two like atoms of a non-metal or metalloid to those atoms.", "Electrons between the atoms, as in an electride, count as an atom's unless the density has a maximum there."], "values": {"mean_charges_e": {"Li": 0.87, "Mg": 1.44, "In": -1.25}, "charges_of_unlike_sites_e": {"In1": -1.32, "In2": -1.21}, "mean_basin_volumes_Å3": {"Li": 4.1, "Mg": 8.1, "In": 37.0}}, "structure": {"cell": {"a": 4.482, "b": 13.448, "c": 8.706}, "sites": [["Li", "4i", 0, 0.3331, 0], ["Mg", "2a", 0, 0, 0], ["Mg", "2d", 0, 0, 0.5], ["Mg", "4j", 0, 0.3335, 0.5], ["In", "4l", 0, 0.5, 0.2478], ["In", "8n", 0, 0.1679, 0.245]], "relaxed_in": "r²SCAN", "starting_structure": "a calculated one from the Alexandria database"}, "ground_state": {"method": "r²SCAN", "program": "our DFT code", "energy_above_hull_meV_per_atom": 10, "magnetic_order": "none"}, "run_times": {"this_property": ["Our DFT code, r²SCAN single point with Bader charges (12 atoms, 324 k-points): 22 s on 4 vCPUs (AMD EPYC)."]}}